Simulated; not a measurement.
{"formula": "La5Ge3", "space_group": "P6_3/mcm", "property": "relaxed structure and ground state", "method": {"name": "AM05", "program": "VASP 6.6.1", "in_general": "The crystal is relaxed with density functional theory in VASP, a plane-wave PAW code, using AM05, a GGA functional, with spin. DFT starts from a learned potential's guess (PET-MAD or PET-OMat) where that lies near the starting structure, and from the starting structure too where the guess goes far. A few collinear magnetic orders are tried wherever a moment survives, and the relaxation keeps the starting symmetry unless such an order lowers it. All this is at 0 K, for perfectly ordered crystals, without zero-point energy, spin–orbit coupling, a Hubbard U or long-range dispersion forces. VASP gives the energies, forces and stresses, and our own optimiser moves the atoms and the cell, with the stress corrected for the finite cutoff."}, "structure": {"cell": {"a": 8.926, "c": 6.772}, "sites": [["La", "4d", "1/3", "2/3", 0], ["La", "6g", 0.2493, 0, 0.25], ["Ge", "6g", 0.6075, 0, 0.25]], "relaxed_in": "AM05", "starting_structure": "a calculated one from the Materials Project", "before_relaxation": {"space_group": "P6_3/mcm", "cell": {"a": 9.016, "c": 6.963}, "sites": [["La", "4d", "1/3", "2/3", 0], ["La", "6g", 0.2494, 0, 0.25], ["Ge", "6g", 0.6082, 0, 0.25]]}}, "values": {"volume_Å3_per_atom": 29.2, "density_g_per_cm3": 6.49, "formation_energy_eV_per_atom": -0.687, "band_gap_eV": 0.0, "magnetic_order": "none"}, "notes_on_the_results": {"notes": ["Relaxed La₅Ge₃: space group P6_3/mcm, 16 atoms in the primitive cell, 29.20 Å³ per atom, 6.49 g/cm³", "Neighbours: La1 has 6 Ge at 3.23 Å and 8 La (2 at 3.39 and 6 at 3.81 Å). La2 has 5 Ge (2 at 3.07, 1 at 3.20 and 2 at 3.62 Å) and 6 La (4 at 3.81 and 2 at 3.85 Å). Ge has 9 La (7 at 3.07 to 3.23 and 2 at 3.62 Å). The shortest Ge–Ge distance is 3.89 Å.", "Formation energy: −0.687 eV per atom, from double hcp La (space group P6_3/mmc) and Ge (space group Fd-3m).", "Magnetism: no moments. No lower state came from starting with parallel or opposed spins.", "Band gap (AM05): none, so it is a metal. The density of states at the Fermi level, averaged over about 0.1 eV, is 1.34 per eV per atom."]}, "run_times": {"this_calculation": ["VASP, AM05 single point, 10 runs: from 53 s (16 atoms, 12 k-points, spin-polarised, light settings) to 15 min (32 atoms, 48 k-points, spin-polarised, light settings) on 32 vCPUs, summing to 52 min.", "The learned potential PET-OMat, finite-difference Hessian to precondition DFT's relaxation (16 atoms): 7 s on 4 vCPUs (AMD EPYC).", "VASP, AM05 relaxation (16 atoms, 80 k-points, 4 steps): 6.8 min on 32 vCPUs (Intel Xeon).", "VASP, AM05 single point with band energies (16 atoms, 150 k-points, bands at 35 k-points): 6.2 min on 32 vCPUs (AMD EPYC).", "Together these used 34 vCPU-hours."]}}